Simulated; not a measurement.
{"formula": "Li4ZnMnO6", "space_group": "C2", "property": "magnetic ground state among collinear orders", "method": {"name": "r²SCAN+U (U = 1.7 eV on Mn)", "program": "dft", "known_error": "On oxides and halides with a U in our tests, it told rightly whether a magnet has a net moment or is an antiferromagnet in 158 of 184, missed measured ordered moments by 0.3 μB on average, and gave an order to 10 of 11 that really have none. Its competing phases and elements may have used any of our builds. Put on one zero, their energies agreed within 0.13 meV per atom in nine of ten, but about one magnetic run in fifty ended in another state."}, "notes": ["The moments are spins alone, and a site's is that within a sphere whose radius is about 0.4 of its atom's shortest bond.", "A label such as O1 counts that element's sites, in the structure's order.", "In our tests on oxides, the gap in r²SCAN with a U missed measured ones by 0.5 eV on average, and was about as often too wide as too narrow."], "caution": "Some of these results are doubtful; see the notes after them.", "values": {"magnetic_order": "antiferromagnetic", "kind_of_order_is_decided_in_this_method": true, "net_moment_μB_per_formula_unit": 0.0, "site_moments_μB": {"Zn": [0.27, -0.27], "Mn": [2.53, -2.53], "O1": [0.22, -0.22], "O2": [0.29, -0.29], "O3": [0.26, -0.26]}, "list_of_orders": [{"order": "the ground state's order (spins opposed in none of the Mn–Mn pairs at 4.99 Å, none at 5.00 Å and all at 5.04 Å)", "energy_meV_per_magnetic_atom": -5.4}, {"order": "parallel spins", "energy_meV_per_magnetic_atom": 0}, {"order": "spins opposed in half of the Mn–Mn pairs at 4.99 Å, none at 5.00 Å and none at 5.04 Å", "energy_meV_per_magnetic_atom": 10.6}, {"order": "spins opposed in all of the Mn–Mn pairs at 4.99 Å, none at 5.00 Å and all at 5.04 Å", "energy_meV_per_magnetic_atom": 18.9}]}, "structure": {"cell": {"a": 5.002, "b": 8.63, "c": 5.036, "beta": 109.91}, "sites": [["Li", "2a", 0, 0, 0], ["Li", "2a", 0, 0.3241, 0], ["Li", "2a", 0, 0.671, 0], ["Li", "2b", 0, 0.1636, 0.5], ["Zn", "2b", 0, 0.8292, 0.5], ["Mn", "2b", 0, 0.497, 0.5], ["O", "4c", 0.222, 0.6562, 0.735], ["O", "4c", 0.234, 0.4887, 0.2733], ["O", "4c", 0.2448, 0.3447, 0.729]], "relaxed_in": "r²SCAN+U (U = 1.7 eV on Mn)", "starting_structure": "a calculated one from the Open Quantum Materials Database"}, "ground_state": {"method": "r²SCAN+U", "program": "dft", "energy_above_hull_meV_per_atom": 96}, "notes_on_the_results": {"notes": ["By their coarse meshes of k-points, the list's energies can be several meV off.", "Spins are parallel out to 4.99 Å, and opposed in all of the Mn–Mn pairs at 5.04 Å and in all at 5.76 Å. The spins form alternating (001) layers, 4.7 Å apart.", "This is the lowest state found from 12 collinear starts. The list's distances and energies, per Mn, are from rougher runs with fewer k-points, on the structure relaxed from parallel spins. With the two compared states relaxed and with the full k-points, this state lies 5.7 meV per Mn below parallel spins. The list leaves out further states, from +24 up. In the list, the state at 0 is a metal.", "The electrons with a U may settle in several states, and this is the lowest that a search found in this cell."]}}